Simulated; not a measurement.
{"formula": "C7H7MnN7O", "space_group": "Cc", "property": "magnetic ordering temperature, exchange couplings and magnons", "method": {"name": "r²SCAN+rVV10 fit to collinear orders' energies, with a classical Monte Carlo", "program": "The DFT code and UppASD 6.0.2", "known_error": "On insulators in our tests, it came within a quarter of the measured ordering temperature for 8 of 17, and was mostly too high."}, "notes": ["The couplings are from the energies of collinear orders, with the relaxed crystal held. 15 runs were made, in cells of up to 92 atoms. The k-meshes have 12 to 24 points.", "The magnons are from linear spin-wave theory without anisotropy.", "The Curie–Weiss temperature is much rougher than an ordering temperature, and can have the wrong sign where couplings compete.", "A coupling's neighbours are the number of such pairs that an atom of its first site has, on average.", "With the same couplings, quantum spins S would have mean-field and Curie–Weiss temperatures (S + 1)/S times as large as these classical ones.", "For Cr, Mn, Fe and Ni, r²SCAN's couplings are about 1.2 to 2.2 times too strong (judging by Alaei et al., arXiv:2504.15764). Classical spins order too low, which partly hides that in the temperature.", "The remaining notes are on the crystal's structure and ground state.", "r²SCAN makes azides too stable beside N₂. So an azide can seem stable though the real one would release energy by giving off N₂.", "Without a U, the gap in r²SCAN+rVV10 of a compound with moments on an open d shell can be several times too narrow.", "r²SCAN+rVV10 can choose the wrong magnetic order, or give one to a crystal that really has none."], "values": {"neel_temperature_K": 133, "mean_field_temperature_K": 214, "curie_weiss_temperature_K": -221, "model_keeps_the_order": true, "magnon_bandwidth_meV": 22, "fastest_magnon_speed_km_per_s": 14, "slowest_magnon_speed_km_per_s": 8.3, "mean_spins_with_what_they_induce_μB": {"Mn": 5.0}, "chief_couplings": [{"pair": "Mn–Mn", "distance_Å": 5.64, "neighbours": 2, "spins": "opposed", "J_meV": -16.0}, {"pair": "Mn–Mn", "distance_Å": 5.75, "neighbours": 2, "spins": "opposed", "J_meV": -12.1}, {"pair": "Mn–Mn", "distance_Å": 7.93, "neighbours": 2, "spins": "parallel", "J_meV": -0.22}, {"pair": "Mn–Mn", "distance_Å": 7.93, "neighbours": 2, "spins": "parallel", "J_meV": -0.09}, {"pair": "Mn–Mn", "distance_Å": 8.49, "neighbours": 2, "spins": "parallel", "J_meV": -0.12}]}, "structure": {"cell": {"a": 11.218, "b": 11.21, "c": 8.487, "beta": 115.63}, "sites": [["Mn", "4a", 0.0006, 0.173, 0.002], ["C", "4a", 0.0941, 0.3964, 0.5924], ["C", "4a", 0.1395, 0.4866, 0.521], ["C", "4a", 0.1601, 0.2878, 0.6313], ["C", "4a", 0.2498, 0.4656, 0.4904], ["C", "4a", 0.2698, 0.2742, 0.597], ["C", "4a", 0.3127, 0.0624, 0.7222], ["C", "4a", 0.35, 0.1632, 0.6388], ["O", "4a", 0.4473, 0.1585, 0.6073], ["N", "4a", 0.0471, 0.0594, 0.3421], ["N", "4a", 0.1018, 0.1153, 0.2762], ["N", "4a", 0.1893, 0.2243, 0.0212], ["N", "4a", 0.2949, 0.2356, 0.1372], ["N", "4a", 0.3133, 0.3617, 0.5265], ["N", "4a", 0.4026, 0.2456, 0.2479], ["N", "4a", 0.4929, 0.5062, 0.4112], ["H", "4a", 0.0097, 0.4102, 0.6204], ["H", "4a", 0.0921, 0.4271, 0.9907], ["H", "4a", 0.1269, 0.2164, 0.6884], ["H", "4a", 0.2143, 0.0285, 0.637], ["H", "4a", 0.2899, 0.466, 0.9366], ["H", "4a", 0.3055, 0.0927, 0.8403], ["H", "4a", 0.3843, -0.0096, 0.7548]], "relaxed_in": "r²SCAN+rVV10", "starting_structure": "a measured one from the Crystallography Open Database"}, "ground_state": {"method": "r²SCAN+rVV10", "program": "dft", "energy_above_hull_meV_per_atom": 319, "magnetic_order": "antiferromagnetic"}, "notes_on_the_results": {"notes": ["They are fitted to E = −Σ J e·e over pairs of unit vectors, so a positive J favours parallel spins. There are 7 couplings, out to 8.5 Å, which take in those of longer bonds. Of the couplings, 2 are too small to tell from none, and taken as none. The fit misses the energies by 0.05 meV per spin, where those energies span 56 meV per spin.", "All of one atom's couplings add up to: Mn +55.3 meV. In such a sum each counts as positive where it favours this order. In the model, parallel spins lie 56 meV per spin above this order, with the structure held.", "In the model this order is stable against every small turn, so no spiral, canting or other order lies lower."]}, "run_times": {"this_property": ["r²SCAN+rVV10 single point, 15 runs (spin-polarised): from 18 s (46 atoms, 24 k-points) to 42 s (92 atoms, 12 k-points) on 16 vCPUs (AMD EPYC), summing to 7.8 min.", "UppASD, classical Heisenberg Monte Carlo temperature scan with the model's ground state and spin waves (2 spins and 10 couplings per cell, supercells of some thousands of spins): 15 s on 16 vCPUs (Intel Xeon).", "Together these used 2.1 vCPU-hours."]}}